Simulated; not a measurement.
{"formula": "Ba4P3", "space_group": "Pbam", "property": "pair of antisites", "of": {"defect": "Ba and P on each other's sites", "charge": 0}, "method": {"name": "r²SCAN+rVV10 supercell, relaxed in a fixed cell", "program": "dft", "known_error": "It wasn't checked against measurement; in our tests larger cells changed it by up to 0.52 eV, and may change it by more where the two atoms aren't neighbours or leave their sites."}, "notes": ["Only the neutral defect was calculated, though in a crystal with a gap a charged one may cost less.", "An element's sites are numbered in the order in which the structure lists them."], "caution": "The crystal's structure or ground state is in some doubt; see the notes after the results.", "values": {"energy_to_exchange_two_nearby_atoms_eV": null}, "structure": {"cell": {"a": 12.553, "b": 13.217, "c": 11.294}, "sites": [["Ba", "4e", 0, 0, 0.1827], ["Ba", "4g", 0.1068, 0.2934, 0], ["Ba", "4g", 0.2255, 0.5829, 0], ["Ba", "4h", 0.1227, 0.1296, 0.5], ["Ba", "8i", 0.096, 0.7367, 0.2815], ["Ba", "8i", 0.172, 0.4336, 0.3182], ["P", "4f", 0, 0.5, 0.1014], ["P", "4g", 0.1371, 0.8609, 0], ["P", "4h", 0.0333, 0.5792, 0.5], ["P", "4h", 0.1373, 0.887, 0.5], ["P", "8i", 0.1648, 0.1785, 0.236]], "relaxed_in": "r²SCAN+rVV10", "starting_structure": "a calculated one from the Materials Project"}, "ground_state": {"method": "r²SCAN+rVV10", "program": "dft", "energy_above_hull_meV_per_atom": 0, "magnetic_order": "none"}, "notes_on_the_results": {"notes": ["Its energy isn't settled. Of the 89 atoms over 5.0 Å away, it moves 3 by more than the 0.5 Å that is allowed. The largest such move is Ba's 0.88 Å, so the supercell may be too small for it, or the crystal unstable. A pair that lies 0.49 eV above the cheapest fails a check. Of the 82 atoms over 5.0 Å away, it moves 2 by more than the 0.5 Å that is allowed. The largest such move is Ba's 0.74 Å, so the supercell may be too small for it, or the crystal unstable. In a supercell of 112 atoms that repeats every 16.9 Å, the calculation gave 2.55 eV for the exchange of Ba5–P1 (3.92 Å). A lone swap's energy in this crystal may be very different, so nothing here counts as a value. Ba6–P4 (3.21 Å), Ba4–P3 (4.37 Å), Ba6–P3 (3.30 Å), Ba6–P3 (3.31 Å), Ba1–P2 (3.26 Å), Ba2–P5 (3.15 Å), Ba4–P5 (3.10 Å), Ba6–P5 (3.94 Å), Ba5–P5 (3.14 Å), Ba6–P5 (3.50 Å), Ba5–P5 (3.50 Å), Ba3–P2 (3.40 Å), Ba2–P2 (3.34 Å), Ba3–P5 (3.26 Å), Ba1–P4 (4.25 Å), Ba4–P4 (3.27 Å), Ba3–P2 (3.84 Å), Ba4–P4 (3.21 Å) and Ba4–P4 (4.54 Å) don't count, since on relaxing one of the two atoms goes back to its own site, or to another site of its element, or a like atom takes the site that it left. But the exchange of Ba4–P3 (4.37 Å) then leaves another defect, with an atom of P 1.6 Å from the nearest P site. That takes only about 1.8 eV, on the relaxation's k-points and with no further check, so the crystal may disorder more easily than its swap suggests.", "The remaining notes are on the crystal's structure and ground state.", "Learned potentials relaxed some other structures of this formula and put them higher, and DFT didn't calculate them, so one may still be lower.", "At its size, the gap in r²SCAN+rVV10 is typically 20 to 40% too narrow, by our tests, and can be under half the real one."]}, "run_times": {"this_property": ["The learned potential PET-OMat, relaxations of a supercell with an antisite pair, 2 runs (112 atoms): 4.2 min (47 defect positions) and 8.6 min (34 defect positions) on 16 vCPUs.", "r²SCAN+rVV10 relaxation in a fixed cell, 54 runs (112 atoms, 2 k-points): from 50 s (8 steps) to 11 min (spin-polarised, 26 steps) on 16 vCPUs, summing to 3.6 h.", "r²SCAN+rVV10 single point, 80 runs: from 18 s (56 atoms, 4 k-points) to 3.8 min (112 atoms, 2 k-points, spin-polarised) on 16 vCPUs, summing to 2.7 h.", "Together these used 104 vCPU-hours.", "Its runs, timed or not, include those on the perfect crystal."]}}